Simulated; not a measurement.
{"formula": "CsFeCl3·2H2O", "space_group": "Pcca", "property": "phonon spectrum", "method": {"name": "harmonic phonons by finite displacements in r²SCAN+U", "program": "Our DFT code for the forces and phonopy 4.13 for the interpolation, with our own scripts for the force constants and sums", "known_error": "In our tests of r²SCAN, 11 of 136 crystals with a measured structure had an imaginary mode, and in 7 crystals whose lowest mode was at 20i to 73i cm⁻¹, VASP's lay within 9 cm⁻¹ of it."}, "notes": ["The force constants are from frozen waves at 8 distinct wavevectors, on a superlattice that is at least 14 Å across.", "The LO–TO splitting is from Born charges and ε∞ found by perturbation theory in our DFT code with PBEsol+U, on the crystal as relaxed in PBEsol+U, with a U of 3.5 eV on Fe, so the longitudinal modes and the highest frequency are less sure than the rest.", "The optical frequencies at Γ are without the shift of the longitudinal modes.", "The zone's boundary is listed only where a wave doubles the cell.", "The dispersion's lines are in the reciprocal axes of the conventional cell, and run from Γ up to the wave that doubles the primitive cell. A point with * is interpolated, which is least sure for the lowest branches, and can make a real mode imaginary. At ζ = 0 the longitudinal modes have their shift for that direction. Only the lowest and the highest modes are listed, and … stands for the rest.", "A negative frequency is an imaginary one.", "Wavevectors q are in the reciprocal axes of the conventional cell.", "The remaining notes are on the crystal's structure and ground state.", "In our tests on five chlorides and bromides, the gap in r²SCAN with a U was up to 1.5 eV too narrow.", "r²SCAN+U can choose the wrong magnetic order, or give one to a crystal that really has none."], "caution": "Some of these results are doubtful; see the notes after them.", "values": {"has_imaginary_modes": true, "most_imaginary_frequency_cm-1": -101, "most_imaginary_at": "q = (0, 1/2, 0)", "highest_frequency_cm-1": 3563, "optical_frequencies_at_gamma_cm-1": [-86, -82, -77, 18, 30, 34, 35, 42, 44, 46, 46, 46, 48, 55, 68, 70, 74, 75, 75, 77, 78, 80, 81, 94, 102, 104, 104, 110, 110, 110, 111, 114, 120, 124, 126, 127, 132, 132, 133, 134, 140, 145, 145, 145, 146, 153, 158, 158, 164, 173, 176, 178, 179, 182, 187, 188, 194, 205, 206, 208, 209, 210, 213, 215, 216, 216, 223, 228, 232, 238, 240, 240, 241, 318, 326, 329, 330, 354, 354, 356, 358, 494, 498, 501, 507, 508, 509, 521, 540, 591, 619, 624, 628, 638, 645, 678, 684, 686, 687, 701, 702, 711, 713, 735, 736, 1624, 1625, 1626, 1627, 1627, 1631, 1633, 1650, 3381, 3409, 3432, 3470, 3472, 3475, 3476, 3488, 3502, 3506, 3506, 3510, 3518, 3530, 3540, 3554], "highest_longitudinal_frequency_at_gamma_cm-1": 3563, "frequencies_at_zone_boundary_cm-1": {"q = (0, 1/2, 0)": [-101, -81, -61, 28, 28, 33, 40, 42, 43, 43, 45, 45, 46, 50, 60, 60, 61, 63, 66, 66, 68, 77, 84, 85, 86, 90, 97, 104, 104, 104, 110, 111, 112, 113, 113, 119, 126, 128, 129, 130, 132, 133, 134, 138, 145, 146, 148, 150, 156, 156, 156, 172, 176, 176, 176, 179, 182, 188, 193, 198, 204, 206, 207, 210, 210, 215, 216, 216, 216, 223, 225, 229, 238, 241, 241, 244, 318, 324, 325, 327, 356, 357, 360, 361, 495, 501, 501, 507, 512, 516, 518, 528, 594, 621, 638, 639, 650, 672, 675, 687, 689, 690, 701, 702, 710, 710, 733, 735, 1624, 1624, 1626, 1627, 1628, 1632, 1632, 1646, 3378, 3406, 3429, 3469, 3470, 3475, 3477, 3488, 3502, 3506, 3506, 3509, 3516, 3527, 3542, 3545], "q = (0, 1/2, 1/2)": [-89, -89, 18, 18, 33, 33, 39, 39, 44, 44, 46, 46, 50, 50, 61, 61, 62, 62, 75, 75, 75, 75, 86, 86, 87, 87, 96, 96, 101, 101, 109, 109, 112, 112, 122, 122, 123, 123, 131, 131, 134, 134, 142, 142, 143, 143, 146, 146, 157, 157, 168, 168, 168, 168, 180, 180, 186, 186, 193, 193, 205, 205, 211, 211, 213, 213, 217, 217, 219, 219, 227, 227, 239, 239, 243, 243, 323, 323, 324, 324, 356, 356, 360, 360, 496, 496, 501, 501, 519, 519, 523, 523, 614, 614, 628, 628, 653, 653, 682, 682, 687, 687, 704, 704, 709, 709, 734, 734, 1625, 1625, 1625, 1625, 1631, 1631, 1640, 1640, 3395, 3395, 3454, 3454, 3472, 3472, 3482, 3482, 3504, 3504, 3507, 3507, 3532, 3532, 3538, 3538], "q = (1/2, 0, 0)": [-80, -80, -54, -54, 23, 23, 33, 33, 36, 36, 47, 47, 51, 51, 60, 60, 60, 60, 71, 71, 73, 73, 75, 75, 92, 92, 93, 93, 95, 95, 103, 103, 103, 103, 112, 112, 130, 130, 132, 132, 143, 143, 144, 144, 149, 149, 153, 153, 158, 158, 159, 159, 177, 177, 180, 180, 183, 183, 186, 186, 198, 198, 204, 204, 213, 213, 214, 214, 220, 220, 222, 222, 250, 250, 258, 258, 323, 323, 330, 330, 355, 355, 356, 356, 495, 495, 500, 500, 529, 529, 530, 530, 604, 604, 621, 621, 657, 657, 661, 661, 700, 700, 703, 703, 720, 720, 722, 722, 1625, 1625, 1628, 1628, 1629, 1629, 1638, 1638, 3413, 3413, 3442, 3442, 3478, 3478, 3480, 3480, 3510, 3510, 3520, 3520, 3534, 3534, 3539, 3539], "q = (1/2, 1/2, 0)": [-77, -77, -10, -10, 35, 35, 35, 35, 42, 42, 48, 48, 53, 53, 53, 53, 61, 61, 68, 68, 75, 75, 82, 82, 94, 94, 95, 95, 97, 97, 102, 102, 103, 103, 116, 116, 129, 129, 131, 131, 138, 138, 147, 147, 151, 151, 152, 152, 157, 157, 160, 160, 179, 179, 180, 180, 182, 182, 188, 188, 199, 199, 200, 200, 214, 214, 215, 215, 219, 219, 223, 223, 249, 249, 250, 250, 321, 321, 326, 326, 358, 358, 358, 358, 495, 495, 500, 500, 521, 521, 530, 530, 605, 605, 642, 642, 657, 657, 663, 663, 699, 699, 702, 702, 719, 719, 722, 722, 1625, 1625, 1628, 1628, 1629, 1629, 1637, 1637, 3414, 3414, 3444, 3444, 3475, 3475, 3475, 3475, 3509, 3509, 3519, 3519, 3527, 3527, 3533, 3533], "q = (0, 0, 1/2)": [-64, -64, -40, -40, 22, 22, 30, 30, 38, 38, 44, 44, 48, 48, 53, 53, 57, 57, 69, 69, 80, 80, 80, 80, 85, 85, 93, 93, 94, 94, 108, 108, 111, 111, 122, 122, 123, 123, 128, 128, 138, 138, 143, 143, 143, 143, 149, 149, 152, 152, 165, 165, 175, 175, 180, 180, 188, 188, 190, 190, 208, 208, 209, 209, 213, 213, 216, 216, 224, 224, 229, 229, 238, 238, 243, 243, 324, 324, 330, 330, 355, 355, 356, 356, 494, 494, 504, 504, 509, 509, 537, 537, 604, 604, 624, 624, 643, 643, 682, 682, 686, 686, 702, 702, 711, 711, 736, 736, 1625, 1625, 1625, 1625, 1629, 1629, 1645, 1645, 3397, 3397, 3453, 3453, 3472, 3472, 3484, 3484, 3504, 3504, 3508, 3508, 3530, 3530, 3556, 3556], "q = (1/2, 0, 1/2)": [-64, -64, -64, -64, 30, 30, 30, 30, 42, 42, 42, 42, 55, 55, 55, 55, 69, 69, 69, 69, 76, 76, 76, 76, 89, 89, 89, 89, 99, 99, 99, 99, 106, 106, 106, 106, 130, 130, 130, 130, 146, 146, 146, 146, 148, 148, 148, 148, 162, 162, 162, 162, 178, 178, 178, 178, 184, 184, 184, 184, 201, 201, 201, 201, 214, 214, 214, 214, 221, 221, 221, 221, 252, 252, 252, 252, 327, 327, 327, 327, 356, 356, 356, 356, 496, 496, 496, 496, 530, 530, 530, 530, 611, 611, 611, 611, 659, 659, 659, 659, 701, 701, 701, 701, 722, 722, 722, 722, 1626, 1626, 1626, 1626, 1635, 1635, 1635, 1635, 3430, 3430, 3430, 3430, 3479, 3479, 3479, 3479, 3515, 3515, 3515, 3515, 3535, 3535, 3535, 3535], "q = (1/2, 1/2, 1/2)": [-40, -40, -40, -40, 36, 36, 36, 36, 45, 45, 45, 45, 55, 55, 55, 55, 66, 66, 66, 66, 79, 79, 79, 79, 92, 92, 92, 92, 102, 102, 102, 102, 106, 106, 106, 106, 129, 129, 129, 129, 143, 143, 143, 143, 154, 154, 154, 154, 158, 158, 158, 158, 178, 178, 178, 178, 184, 184, 184, 184, 200, 200, 200, 200, 213, 213, 213, 213, 221, 221, 221, 221, 250, 250, 250, 250, 324, 324, 324, 324, 358, 358, 358, 358, 496, 496, 496, 496, 527, 527, 527, 527, 619, 619, 619, 619, 661, 661, 661, 661, 700, 700, 700, 700, 721, 721, 721, 721, 1626, 1626, 1626, 1626, 1634, 1634, 1634, 1634, 3433, 3433, 3433, 3433, 3475, 3475, 3475, 3475, 3514, 3514, 3514, 3514, 3530, 3530, 3530, 3530]}, "dispersion_cm-1": {"(ζ, 0, 0)": {"ζ = 0": [-86, -82, -77, 0, 0, 0, 23, 29, 35, 36, 42, 44, 46, 46, 46, 47, 55, "…", 3518, 3530, 3540, 3546, 3554], "ζ = 1/4*": [-82, -78, -76, -25, 14, 17, 28, 32, 37, 41, 42, 47, 48, 49, 51, "…", 3518, 3527, 3539, 3543, 3548], "ζ = 1/2": [-80, -80, -54, -54, 23, 23, 33, 33, 36, 36, 47, 47, 51, 51, 60, 60, 60, 60, 71, 71, 73, 73, 75, 75, 92, 92, 93, 93, 95, 95, "…", 3480, 3480, 3510, 3510, 3520, 3520, 3534, 3534, 3539, 3539]}, "(0, ζ, 0)": {"ζ = 0": [-86, -82, -77, 0, 0, 0, 18, 29, 34, 35, 42, 46, 46, 46, 47, 47, 55, "…", 3511, 3518, 3530, 3540, 3554], "ζ = 1/4*": [-92, -83, -68, 17, 17, 32, 32, 33, 36, 41, 42, 46, 47, 50, 51, 54, "…", 3510, 3517, 3529, 3541, 3550], "ζ = 1/2": [-101, -81, -61, 28, 28, 33, 40, 42, 43, 43, 45, 45, 46, 50, 60, 60, "…", 3509, 3516, 3527, 3542, 3545]}, "(0, 0, ζ)": {"ζ = 0": [-82, -77, -64, 0, 0, 0, 18, 29, 34, 35, 42, 44, 46, 46, 46, 47, 58, "…", 3510, 3518, 3540, 3554, 3563], "ζ = 1/4*": [-75, -64, -61, -17, 14, 14, 27, 29, 32, 37, 43, 44, 46, 46, 49, "…", 3509, 3521, 3537, 3554, 3560], "ζ = 1/2": [-64, -64, -40, -40, 22, 22, 30, 30, 38, 38, 44, 44, 48, 48, 53, 53, 57, 57, 69, 69, 80, 80, 80, 80, 85, 85, 93, 93, 94, 94, "…", 3484, 3484, 3504, 3504, 3508, 3508, 3530, 3530, 3556, 3556]}}, "density_of_states": {"bin_width_cm-1": 200, "percent_of_modes": [43, 18, 6, 12, 0, 0, 0, 0, 6, 0, 0, 0, 0, 0, 0, 0, 0, 12], "percent_imaginary": 2.6}, "mean_frequency_cm-1": null, "zero_point_energy_meV_per_atom": null, "vibrational_entropy_J_per_K_mol_atoms": null, "isochoric_heat_capacity_J_per_K_mol_atoms": null}, "structure": {"cell": {"a": 8.953, "b": 7.286, "c": 11.382}, "sites": [["Cs", "4d", 0.25, 0, 0.1465], ["Fe", "4c", 0, 0.4727, 0.25], ["O", "8f", 0.0688, 0.3141, 0.867], ["H", "8f", 0.0214, 0.3132, 0.9443], ["H", "8f", 0.1764, 0.3063, 0.881], ["Cl", "4e", 0.25, 0.5, 0.1512], ["Cl", "8f", 0.088, 0.2322, 0.3896]], "relaxed_in": "r²SCAN+U (U = 2.5 eV on Fe)", "starting_structure": "a measured one, of the deuterated compound, from the Crystallography Open Database"}, "ground_state": {"method": "r²SCAN+U", "program": "our DFT code", "energy_above_hull_meV_per_atom": 0, "magnetic_order": "antiferromagnetic"}, "notes_on_the_results": {"notes": ["There are imaginary modes at 8 of the 8 wavevectors that were calculated. The lowest calculated mode is 101i cm⁻¹ at q = (0, 1/2, 0). It has 83% of its kinetic energy on Cl and 14% on O. Cl moves furthest. So the crystal would distort at 0 K, unless zero-point motion prevents it. Heat can make such a structure stable, which harmonic phonons can't show.", "The sums over the modes don't count as values, since they need every mode to be real. With every imaginary mode, which is 2.6% of all, taken as a real one of the same size, the sums over the zone give a mean frequency of 730 cm⁻¹, a zero-point energy of 135.7 meV per atom, and at 298 K an entropy of 25.7 and a heat capacity of 17.3 J/(K·mol of atoms). The lowest gap in the spectrum runs from 271 to 318 cm⁻¹.", "The forces are those of its calculated antiferromagnetic order at 0 K."]}, "run_times": {"this_property": ["Our DFT code, r²SCAN+U single point, 157 runs (spin-polarised): from 44 s (44 atoms, 32 k-points) to 10 min (88 atoms, 16 k-points) on 16 vCPUs, summing to 14 h.", "Our DFT code, PBEsol+U single point, 2 runs (44 atoms, 18 k-points, spin-polarised): 59 to 65 s each on 4 vCPUs (AMD EPYC).", "Our DFT code, PBEsol+U single point (44 atoms, 72 k-points, spin-polarised): 52 s on 16 vCPUs (AMD EPYC).", "Our DFT code, PBEsol+U search for the lowest filling of the orbitals (44 atoms, 4 k-points, spin-polarised, light settings): 79 s on 4 vCPUs (AMD EPYC).", "Our DFT code, PBEsol+U relaxation (44 atoms, 18 k-points, spin-polarised, 7 steps): 41 s on 16 vCPUs (AMD EPYC).", "Our DFT code, PBEsol+U single point with band energies, 2 runs (44 atoms, 72 k-points, spin-polarised): 50 s (bands at 10 k-points) and 84 s (bands at 44 k-points) on 16 vCPUs (AMD EPYC).", "Our DFT code, PBEsol+U DFPT permittivity and Born charges with their ground state (44 atoms, 18 k-points, 4×4×4 k-mesh for the field's response in a reduced basis, spin-polarised): 9.1 min on 16 vCPUs (AMD EPYC).", "phonopy, phonon spectrum and thermal properties from given force constants (44 atoms): 11 s on 4 vCPUs (AMD EPYC).", "phonopy, phonon density of states from given force constants (44 atoms): 5 s on 4 vCPUs (AMD EPYC).", "phonopy, phonon dispersion from given force constants (44 atoms): 3 s on 4 vCPUs (AMD EPYC).", "Together these used 234 vCPU-hours."]}}